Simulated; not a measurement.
{"series": "Core levels after a step on hydroxylated monoclinic HfO₂(-111), with 2.3 terminal OH and 2.3 bridging OH per nm²: first a precursor of Mo binds at O–H and loses Cl as HCl; and in this step H₂O replaces the grafted group's Cl with OH, releasing HCl", "what_changes": "the rest of the precursor", "about": "These values are gathered from the members' own records, and the series may have further members that aren't given here. A pair of members is compared in the methods that have both. The methods disagree on it if two put it in opposite orders, each by more than any stated margin, and it's otherwise too close to tell if one is within that margin. Signs are counted likewise. A percentage is null where the mean size is within the margin. Agreement between methods doesn't show that they're right.", "quantities": [{"quantity": "Mo 3d5/2 binding energy from the clean face's vacuum level, in eV", "methods_and_checks": ["Plane-wave PAW DFT in VASP 6.6.1, as the difference of total energies with and without a core hole, corrected on a surface for the hole's periodic images. Each functional takes the same structure, which r²SCAN+rVV10 in our DFT code relaxed, mostly from a learned potential's proposal. Each element's binding energies are tied to one measured line, so the functionals' agreement on their size shows little, and it's their changes between members that test them. The runs have a frozen core, and on our test molecules r²SCAN's 2p shifts of Al, Si, P and S were on average 6 to 7% larger than all-electron PySCF's, by up to 0.6 eV, and some metals' were off by as large a share or more. A small shift whose initial- and final-state parts nearly cancel can be off by a larger one. A member with unlike atoms of an element gives the sort that its note names. Unless the quantity names an element, that atom can be of another element from one member to the next, as the one that binds comes first. Outside metals each face has its own zero, its vacuum level, so a change of binding energy between faces includes that of their potentials, and spectra wouldn't show it as it stands. Members can differ in their site and coverage, and their own records have the known errors."], "members": [{"member": "MoCl₅", "note": "3d5/2 of Mo in Cl3HMoO, bonded to O and 3 Cl, and to 2 O of the surface; its own record has a doubt; its sort is unchecked against measurements", "r²SCAN": 237.0, "HSE06": 237.73, "PBEsol": 236.46}, {"member": "MoO₂Cl₂", "note": "3d5/2 of Mo in HMoO3, bonded to 3 O, and to 2 O of the surface; its own record has a doubt; its sort is unchecked against measurements. Its energy was slow to settle, probably as electrons drifted into a level that the hole pulls down, so every functional's value may include some or all of that transfer.", "r²SCAN": 237.93, "HSE06": 238.8, "PBEsol": 237.39}], "agreement": {"margin": 0.1, "all methods": {"on_each_member's_sign": {"agree": 2, "disagree": 0}, "on_each_pair's_order": {"agree": 1, "disagree": 0}}, "HSE06 against r²SCAN": {"on_each_member's_sign": {"agree": 2, "disagree": 0}, "on_each_pair's_order": {"agree": 1, "disagree": 0}, "mean_difference": 0.8, "mean_absolute_difference_as_percent_of_the_mean_size": 0.3, "mean_absolute_difference_in_changes_between_members_as_percent_of_their_mean_size": 15.1}, "PBEsol against r²SCAN": {"on_each_member's_sign": {"agree": 2, "disagree": 0}, "on_each_pair's_order": {"agree": 1, "disagree": 0}, "mean_difference": -0.54, "mean_absolute_difference_as_percent_of_the_mean_size": 0.2, "mean_absolute_difference_in_changes_between_members_as_percent_of_their_mean_size": 0.0}}}, {"quantity": "O 1s binding energy from the clean face's vacuum level, in eV", "methods_and_checks": ["Plane-wave PAW DFT in VASP 6.6.1, as the difference of total energies with and without a core hole, corrected on a surface for the hole's periodic images. Each functional takes the same structure, which r²SCAN+rVV10 in our DFT code relaxed, mostly from a learned potential's proposal. Each element's binding energies are tied to one measured line, so the functionals' agreement on their size shows little, and it's their changes between members that test them. The runs have a frozen core, and on our test molecules r²SCAN's 2p shifts of Al, Si, P and S were on average 6 to 7% larger than all-electron PySCF's, by up to 0.6 eV, and some metals' were off by as large a share or more. A small shift whose initial- and final-state parts nearly cancel can be off by a larger one. A member with unlike atoms of an element gives the sort that its note names. Unless the quantity names an element, that atom can be of another element from one member to the next, as the one that binds comes first. Outside metals each face has its own zero, its vacuum level, so a change of binding energy between faces includes that of their potentials, and spectra wouldn't show it as it stands. Members can differ in their site and coverage, and their own records have the known errors."], "members": [{"member": "MoCl₅", "note": "1s of O in Cl3HMoO, bonded to H and Mo, and to Hf of the surface; its sort is unchecked against measurements", "r²SCAN": 536.85, "HSE06": 536.88, "PBEsol": 536.87}, {"member": "MoO₂Cl₂", "note": "1s of O in HMoO3, bonded to Mo, and to Hf of the surface; its sort is unchecked against measurements", "r²SCAN": 535.88, "HSE06": 535.93, "PBEsol": 535.96}], "agreement": {"margin": 0.1, "all methods": {"on_each_member's_sign": {"agree": 2, "disagree": 0}, "on_each_pair's_order": {"agree": 1, "disagree": 0}}, "HSE06 against r²SCAN": {"on_each_member's_sign": {"agree": 2, "disagree": 0}, "on_each_pair's_order": {"agree": 1, "disagree": 0}, "mean_difference": 0.04, "mean_absolute_difference_as_percent_of_the_mean_size": 0.0, "mean_absolute_difference_in_changes_between_members_as_percent_of_their_mean_size": 2.1}, "PBEsol against r²SCAN": {"on_each_member's_sign": {"agree": 2, "disagree": 0}, "on_each_pair's_order": {"agree": 1, "disagree": 0}, "mean_difference": 0.05, "mean_absolute_difference_as_percent_of_the_mean_size": 0.0, "mean_absolute_difference_in_changes_between_members_as_percent_of_their_mean_size": 6.2}}}, {"quantity": "shift from the substrate's own line, of a surface atom that the species has changed, in eV", "methods_and_checks": ["Plane-wave PAW DFT in VASP 6.6.1, as the difference of total energies with and without a core hole, corrected on a surface for the hole's periodic images. Each functional takes the same structure, which r²SCAN+rVV10 in our DFT code relaxed, mostly from a learned potential's proposal. Each element's binding energies are tied to one measured line, so the functionals' agreement on their size shows little, and it's their changes between members that test them. The runs have a frozen core, and on our test molecules r²SCAN's 2p shifts of Al, Si, P and S were on average 6 to 7% larger than all-electron PySCF's, by up to 0.6 eV, and some metals' were off by as large a share or more. A small shift whose initial- and final-state parts nearly cancel can be off by a larger one. A member with unlike atoms of an element gives the sort that its note names. Unless the quantity names an element, that atom can be of another element from one member to the next, as the one that binds comes first. Outside metals each face has its own zero, its vacuum level, so a change of binding energy between faces includes that of their potentials, and spectra wouldn't show it as it stands. Members can differ in their site and coverage, and their own records have the known errors."], "members": [{"member": "MoCl₅", "note": "4f7/2 of surface Hf bonded to 6 O, and to O of the species; its sort is unchecked against measurements", "r²SCAN": 0.3, "HSE06": 0.33, "PBEsol": 0.28}, {"member": "MoO₂Cl₂", "note": "4f7/2 of surface Hf bonded to 6 O, and to O of the species; its sort is unchecked against measurements", "r²SCAN": 0.15, "HSE06": 0.16, "PBEsol": 0.15}], "agreement": {"margin": 0.1, "all methods": {"on_each_member's_sign": {"agree": 2, "disagree": 0}, "on_each_pair's_order": {"agree": 1, "disagree": 0}}, "HSE06 against r²SCAN": {"on_each_member's_sign": {"agree": 2, "disagree": 0}, "on_each_pair's_order": {"agree": 1, "disagree": 0}, "mean_difference": 0.02, "mean_absolute_difference_as_percent_of_the_mean_size": 8.9, "mean_absolute_difference_in_changes_between_members_as_percent_of_their_mean_size": 13.3}, "PBEsol against r²SCAN": {"on_each_member's_sign": {"agree": 2, "disagree": 0}, "on_each_pair's_order": {"agree": 1, "disagree": 0}, "mean_difference": -0.01, "mean_absolute_difference_as_percent_of_the_mean_size": 4.4, "mean_absolute_difference_in_changes_between_members_as_percent_of_their_mean_size": 13.3}}}]}